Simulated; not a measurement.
{"formula": "Y2MgZn", "space_group": "P4/mmm", "property": "plasma frequency and Fermi velocity", "method": {"name": "r²SCAN", "program": "The DFT code and BoltzTraP2 26.3.1", "known_error": "In our tests on 28 metals, its plasma frequencies missed the measured ones by 13% in the median and were mostly too high, most of all in the magnets Fe and FeSn, at 1.7 and 2.6 times the measured."}, "notes": ["BoltzTraP2 interpolated the bands from 195 irreducible k-points. The sums over the Fermi surface are at 300 K, without spin–orbit coupling. The plasma frequency is Drude's, unscreened. All electrons are taken to have one mean free path λ, which isn't calculated. Correlations that make electrons heavier are left out.", "These are the figures of the magnetic order that is given, and can change much with that order."], "caution": "The crystal's structure or ground state is in some doubt; see the notes after the results.", "structure": {"cell": {"a": 3.616, "c": 7.698}, "sites": [["Y", "2g", 0, 0, 0.2761], ["Mg", "1c", 0.5, 0.5, 0], ["Zn", "1d", 0.5, 0.5, 0.5]], "relaxed_in": "r²SCAN", "starting_structure": "a calculated one from the Alexandria database"}, "values": {"plasma_frequency_eV": 3.01, "rms_fermi_velocity_1e5_m_per_s": 2.89, "resistivity_times_mean_free_path_1e-16_ohm_m2": 17.6, "lowest_plasma_frequency_eV": 2.75, "highest_plasma_frequency_eV": 3.47, "resistivity_times_mean_free_path_along_best_axis_1e-16_ohm_m2": 13.5, "resistivity_times_mean_free_path_along_worst_axis_1e-16_ohm_m2": 20.7, "spin_polarisation_of_current_percent": -7}, "ground_state": {"method": "r²SCAN", "program": "dft", "energy_above_hull_meV_per_atom": 5, "magnetic_order": "ferromagnetic", "kind_of_order_is_decided_in_this_method": false}, "notes_on_the_results": {"notes": ["The plasma frequency is 2.75 eV in the ab plane and 3.47 along c, with a root mean square of 3.01.", "The resistivity times λ is 20.7 × 10⁻¹⁶ Ω m² in the ab plane and 13.5 along c, with a harmonic mean of 17.6.", "The mean plasma frequency is 2.06 eV for the majority spin and 2.19 eV for the minority spin, which add in squares. In these sums the two spins have 0.54 and 0.50 states per eV and atom, with root-mean-square velocities of 2.75 and 3.03 × 10⁵ m/s. With one relaxation time, the current's spin polarisation is 7%, in favour of the minority spin.", "The remaining notes are on the crystal's structure and ground state.", "The magnetic order is undecided, since a rougher run with opposed spins, which are slight within the atomic spheres, ended near or below parallel spins and wasn't followed up. DFT often gives a metal weak moments that the real one lacks, so this one's may not be real."]}, "run_times": {"this_property": ["r²SCAN single point with band energies, 3 runs (4 atoms, 1,944 k-points, spin-polarised): from 15 s (bands at 84 k-points) to 21 s (bands at 195 k-points) on 16 vCPUs (AMD EPYC), summing to 53 s.", "BoltzTraP2, band interpolation and Boltzmann transport, 2 runs (4 atoms): 7 s (9 bands, 195 irreducible k-points) and 8 s (10 bands, 84 irreducible k-points) on 4 vCPUs (AMD EPYC).", "Together these used 15 vCPU-minutes."]}}